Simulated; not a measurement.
{"formula": "Sr2ZnMoO6", "space_group": "I4/m", "property": "point defect", "of": {"defect": "Nb on Mo's site"}, "method": {"name": "HSE06 supercell at one k-point, with the atoms held where r²SCAN left them after a search in PBEsol, and corrected for its size", "program": "VASP 6.6.1, with our DFT code for the band gap and the permittivities, and pydefect 0.10.1 for the correction"}, "notes": ["Charges from +1 to −1 were calculated, in a supercell of 60 atoms whose images lie 9.7 Å apart. There, at one mean-value k-point, away from Γ, VASP relaxed ten defect structures with PBEsol, and then, with r²SCAN, the best at each charge that the defect held. A relaxation stops, often at its first step in the second functional, once it is predicted to gain under 4 meV more in the first or 8 meV in the second, and that gain is counted. One that runs out of steps may have up to 50 meV left. The size correction (after Kumagai and Oba) uses a static permittivity of 30 to 37 by axis.", "VASP then ran HSE06 on four of the defect's structures and on the perfect cell, with the atoms held. Those are the states that were stable in r²SCAN or might become so, with any other spin that lay lowest in PBEsol but that neither of the two could hold, and the hybrid hasn't tested any other charge. The valence-band top is the perfect cell's highest level, moved by r²SCAN's step from its k-point to the true top, and the gap of 3.6 eV is HSE06's by our DFT code.", "Where Nb has a partly filled d or f shell, its levels are less sure, since its structures and spins come from semilocal functionals, and a hybrid too can misplace such a shell.", "This Nb has no valence electron left to give once the defect's charge is −1, so at +1 the further holes are on the host's atoms. Only the nearest neighbours are listed, so longer bonds may be left out.", "In such a compound of Mo, HSE06's gap may be too wide as well as too narrow, and the levels' depths err with it.", "The remaining notes are on the crystal's structure and ground state.", "The gap in r²SCAN is typically 20 to 30% too narrow, by our tests."], "structure": {"cell": {"a": 5.562, "c": 8.019}, "sites": [["Sr", "4d", 0, 0.5, 0.25], ["Zn", "2a", 0, 0, 0], ["Mo", "2b", 0, 0, 0.5], ["O", "4e", 0, 0, 0.2607], ["O", "8h", 0.2189, 0.302, 0]], "relaxed_in": "r²SCAN", "starting_structure": "a measured one from the Crystallography Open Database"}, "values": {"host_band_gap_eV": 3.64, "stable_charges": [1, -1], "transition_levels": [{"charges": "+1/-1", "above_valence_band_eV": 0.93, "below_conduction_band_eV": 2.72}]}, "ground_state": {"method": "r²SCAN", "program": "our DFT code", "energy_above_hull_meV_per_atom": 3, "magnetic_order": "none"}, "notes_on_the_results": {"notes": ["As the Fermi level rises through the gap, the defect's charge goes from +1 to −1. (+1/−1) lies 0.93 eV above the valence-band top and 2.72 eV below the conduction-band bottom. It takes more than one electron at once (negative U), and there the charge 0 lies 0.32 eV higher.", "Counting from the valence-band top, the study from r²SCAN's energies, in the same gap, has (+1/−1) at 0.83 eV.", "At a charge of −1, it has 6 O at 2.00 Å, where Mo had 6 O at 1.91 Å. At a charge of +1, it has 6 O at 1.88 to 2.20 Å, where Mo had 6 O at 1.91 Å, and lies 0.3 Å off the site, and one O atom has moved 1.2 Å off its site, and two O have formed a bond of 1.50 Å."], "on_the_method": {"known_error": "Only two deep acceptors' levels were checked, which were 0.06 and 0.13 eV deeper than measured."}}, "run_times": {"this_property": ["Our DFT code, r²SCAN single point (10 atoms, 4×4×4 k-mesh): 12 s on 4 vCPUs (AMD EPYC 7R43).", "Our DFT code, HSE06 single point with band energies (10 atoms, 4×4×4 k-mesh, bands at 4 k-points): 35 s on 16 vCPUs (AMD EPYC).", "Our DFT code, r²SCAN single point with band energies (10 atoms, 6×6×6 k-mesh, bands at 4 k-points): 8 s on 4 vCPUs (AMD EPYC).", "Our DFT code, r²SCAN DFPT Γ-point phonons, permittivity and Born charges with their ground state (10 atoms, 5×5×5 k-mesh, further k-points of its own for the field's response): 21 s on 16 vCPUs (AMD EPYC).", "pydefect, finite-size charge corrections, 15 runs: 2 to 3 s each on 4 vCPUs (AMD EPYC), summing to 35 s.", "Its runs, timed or not, include those on the perfect crystal, and the semilocal search for the defect's structures."]}}